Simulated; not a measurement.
{"formula": "K2Zn2BiSb", "space_group": "P-6m2", "property": "effective masses", "method": {"name": "r²SCAN+rVV10 without spin–orbit coupling or phonons, as the bare bands' conductivity masses, averaged over each edge's carriers at 300 K", "program": "The DFT code and BoltzTraP2 26.3.1", "known_error": "Our tests don't cover masses that fail their checks, or that are from a gap under 0.1 eV."}, "notes": ["Carrier masses, by BoltzTraP2 on the DFT code's bands in r²SCAN+rVV10 without spin–orbit coupling, whose gap is 0.08 eV. They are averaged over the carriers in all of a band edge's valleys at 300 K, with one relaxation time. The figures in these notes are only a guide, and aren't given as values.", "The remaining notes are on the crystal's structure and ground state.", "The ground state's two gaps alone don't show whether spin–orbit coupling has inverted the bands.", "Without spin–orbit coupling, the gap in r²SCAN+rVV10 of a compound of Pb, Bi or Po can be far wider than the real one, as it is in PbTe and Bi₂Te₃."], "caution": "Some of these results are doubtful; see the notes after them.", "structure": {"cell": {"a": 4.575, "c": 10.42}, "sites": [["K", "2g", 0, 0, 0.2472], ["Zn", "1c", "1/3", "2/3", 0], ["Zn", "1f", "2/3", "1/3", 0.5], ["Bi", "1d", "1/3", "2/3", 0.5], ["Sb", "1e", "2/3", "1/3", 0]], "relaxed_in": "r²SCAN+rVV10", "starting_structure": "a calculated one from the Open Quantum Materials Database"}, "values": {"electron_mass_mₑ": null, "hole_mass_mₑ": null}, "ground_state": {"method": "r²SCAN+rVV10", "program": "dft", "energy_above_hull_meV_per_atom": 4, "magnetic_order": "none"}, "notes_on_the_results": {"notes": ["Electrons, whose edge lies at Γ: 0.012 mₑ in the ab plane and 1.44 along c, with a harmonic mean of 0.017. Their density-of-states mass, with all bands and valleys, is 0.046 mₑ. At the edge's own wavevector, the next band lies 0.55 eV higher. Among the states within 0.1 eV of the edge, that vertical distance falls to about 0.51 eV.", "Holes, whose edge lies at Γ: 0.23 mₑ in the ab plane and 23.6 along c, with a harmonic mean of 0.34. Their density-of-states mass, with all bands and valleys, is 1.08 mₑ. Two bands meet at the edge, to within 5 meV.", "With a gap under 0.1 eV the masses are unsure, since a slight error in the levels could close it, or change a light mass greatly.", "A check of the slopes at some points suggests that the interpolation makes the electrons about 9% too heavy."]}, "run_times": {"this_property": ["r²SCAN+rVV10 single point with band energies, 4 runs (6 atoms, 324 k-points): from 16 s (bands at 36 k-points) to 37 s (bands at 84 k-points) on 4 vCPUs (Intel Xeon), summing to 1.8 min.", "r²SCAN+rVV10 single point with band energies, 2 runs (6 atoms, 324 k-points, bands at 320 k-points): 13 to 18 s each on 16 vCPUs (Intel Xeon).", "BoltzTraP2, band interpolation and Boltzmann transport (6 atoms, 5 bands, 209 irreducible k-points): 10 s on 4 vCPUs (AMD EPYC).", "Together these used 16 vCPU-minutes."]}}